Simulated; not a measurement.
{"formula": "NpTe", "space_group": "Fm-3m", "property": "altermagnetism and spin splitting", "method": {"name": "r²SCAN+rVV10", "program": "dft", "known_error": "Its classing of a given order agreed with a second analysis for all 137 antiferromagnets in our tests, so it is as sure as the calculated order and structure."}, "notes": ["These values belong to the calculated collinear order, which may well not be the real one, and another order would have others.", "In the calculated order, spins are opposed in half of the Np–Np pairs at 4.43 Å and in all at 6.27 Å. The real crystal's pattern can be another.", "The values leave out spin–orbit coupling.", "The remaining notes are on the crystal's structure and ground state.", "A partly filled 5f shell has several states in r²SCAN, and a calculation can end in one that is up to 0.1 eV per atom above the lowest, with another gap and another ranking of the magnetic orders. In our tests, r²SCAN's volumes for metals with moments on uranium, plutonium or americium ran from 6% too small to 15% too large.", "The moments on neptunium are the spins alone, without the orbital moment, which opposes the spin and is usually as large or larger. The real moments on neptunium, and their order, may be quite different, and in many such metals they vanish.", "DFT can miss strong correlation in the 5f bands of neptunium, so the real states at the Fermi level may be quite different.", "r²SCAN+rVV10 can give a metal moments that are too large, or that the real one lacks, and can choose the wrong order."], "caution": "The crystal's structure or ground state is in some doubt; see the notes after the results.", "values": {"is_altermagnet": false, "largest_spin_moment_within_a_sphere_μB": 3.96}, "structure": {"cell": {"a": 6.271}, "sites": [["Np", "4a", 0, 0, 0], ["Te", "4b", 0.5, 0.5, 0.5]], "relaxed_in": "r²SCAN+rVV10", "starting_structure": "a calculated one from the Materials Project"}, "ground_state": {"method": "r²SCAN+rVV10", "program": "dft", "energy_above_hull_meV_per_atom": 0, "magnetic_order": "antiferromagnetic", "kind_of_order_is_decided_in_this_method": false}, "notes_on_the_results": {"notes": ["It isn't an altermagnet, since a translation takes one spin's atoms to the other's, which makes the two spins' bands the same at every k-point. None of the orders that were searched is one.", "The remaining notes are on the crystal's structure and ground state.", "In its magnetic order, a distortion strains the crystal by up to 1.8%, which is averaged out in the structure that is given.", "Its orders lie further apart than couplings of spins could put them, mostly by their fillings of the 5f orbitals, so the order is in doubt."]}}